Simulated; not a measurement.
{"formula": "Y3TeSe2", "space_group": "P-3m1", "property": "Bader charges", "method": {"name": "r²SCAN+rVV10, with Bader's analysis of the density", "program": "our DFT code", "known_error": "In our tests on over 100 crystals, our DFT code's and VASP's mean charges of an element differed by 0.01 e in the median, and by about 0.3 e at most, in perchlorates, where our DFT code's match a calculation with all the electrons."}, "notes": ["A Bader charge is not an oxidation state: in a salt it's usually smaller, and in an alloy it also counts how the atoms share the space.", "Our own script averages the atoms' charges, and gives any maximum of the density on a bond between two like atoms of a non-metal or metalloid to those atoms.", "Electrons between the atoms, as in an electride, count as an atom's unless the density has a maximum there.", "The values leave out spin–orbit coupling."], "structure": {"cell": {"a": 4.156, "c": 10.161}, "sites": [["Y", "1a", 0, 0, 0], ["Y", "2d", "1/3", "2/3", 0.3088], ["Te", "1b", 0, 0, 0.5], ["Se", "2d", "1/3", "2/3", 0.8426]], "relaxed_in": "r²SCAN+rVV10", "starting_structure": "a calculated one from the Open Quantum Materials Database"}, "values": {"mean_charges_e": {"Y": 1.65, "Te": -1.53, "Se": -1.72}, "mean_basin_volumes_Å3": {"Y": 16.5, "Te": 39.3, "Se": 31.6}}, "ground_state": {"method": "r²SCAN+rVV10", "program": "our DFT code", "energy_above_hull_meV_per_atom": 45, "magnetic_order": "none"}, "run_times": {"this_property": ["Our DFT code, r²SCAN+rVV10 single point with Bader charges (6 atoms, 576 k-points): 21 s on 4 vCPUs (AMD EPYC)."]}}